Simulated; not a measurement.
{"formula": "Zn4Se3S", "space_group": "R3m", "property": "point defect", "of": {"defect": "interstitial S"}, "method": {"name": "HSE06 supercell at one k-point, with the atoms held where r²SCAN left them after a search in PBEsol, and corrected for its size", "program": "VASP 6.6.1, with our DFT code for the band gap and the permittivities, and pydefect 0.10.1 for the correction", "known_error": "This sort of defect wasn't checked systematically, but donors' levels deeper than 0.1 eV were 0.3 eV from measured ones on average, and anion vacancies' 0.5 eV."}, "notes": ["Charges from +2 to −2 were calculated, in a supercell of 56 atoms whose images lie 10.5 Å apart. There, at one mean-value k-point, away from Γ, VASP relaxed 17 defect structures with PBEsol, and then, with r²SCAN, the best at each charge that the defect held. A relaxation stops, often at its first step in the second functional, once it is predicted to gain under 4 meV more in the first or 8 meV in the second, and that gain is counted. One that runs out of steps may have up to 50 meV left. The size correction (after Kumagai and Oba) uses a static permittivity of 9.2 to 9.3 by axis.", "Each charge's spin was chosen at a k-point that splits degenerate levels, and in PBEsol unless another came close there, so a higher one may be the true one. Only its likeliest places were calculated, so a lower one may have been missed. Only the nearest neighbours are listed, so longer bonds may be left out.", "The remaining notes are on the crystal's structure and ground state.", "The gap in r²SCAN is typically 20 to 30% too narrow, by our tests."], "caution": "Some of these results are doubtful; see the notes after them.", "structure": {"cell": {"a": 3.957, "c": 38.791}, "sites": [["Zn", "3a", 0, 0, 0], ["Zn", "3a", 0, 0, 0.2482], ["Zn", "3a", 0, 0, 0.4966], ["Zn", "3a", 0, 0, 0.7448], ["Se", "3a", 0, 0, 0.3114], ["Se", "3a", 0, 0, 0.5598], ["Se", "3a", 0, 0, 0.8081], ["S", "3a", 0, 0, 0.0602]], "relaxed_in": "r²SCAN", "starting_structure": "a calculated one from the Alexandria database"}, "values": {"host_band_gap_eV": 2.47, "stable_charges": [1, 0, -2], "transition_levels": [{"charges": "+1/0", "above_valence_band_eV": 0.17, "below_conduction_band_eV": 2.3}, {"charges": "0/-2", "above_valence_band_eV": 2.45, "below_conduction_band_eV": 0.02}]}, "ground_state": {"method": "r²SCAN", "program": "our DFT code", "energy_above_hull_meV_per_atom": 9, "magnetic_order": "none"}, "notes_on_the_results": {"notes": ["VASP then ran HSE06 on four of the defect's structures and on the perfect cell, with the atoms held. Those are the states that were stable in r²SCAN or might become so, and the hybrid hasn't tested any other charge. The valence-band top is the perfect cell's highest level, moved by r²SCAN's step from its k-point to the true top, and the gap of 2.5 eV is HSE06's by our DFT code.", "As the Fermi level rises through the gap, the defect's charge goes from +1 to 0, then −2. (+1/0) lies 0.17 eV above the valence-band top and 2.30 eV below the conduction-band bottom. (0/−2) lies 2.45 eV above the valence-band top and 0.02 eV below the conduction-band bottom. It takes more than one electron at once (negative U), and there the charge −1 lies 0.64 eV higher.", "Counting from the valence-band top, the study from r²SCAN's energies, in the same gap, has (+1/0) at 0.30 eV; (0/−2) at 2.30 eV.", "At a charge of −2, it has 4 Zn at 2.27 to 2.46 Å, and one Zn atom has moved 0.9 Å towards it. At a charge of 0, it has 1 S at 2.03 Å and 2 Zn at 2.29 Å, and one S atom has moved 1.0 Å away from it. At a charge of +1, with one unpaired electron and 69% of the atoms' spin on two S and one Se, it has 1 S at 1.99 Å and 2 Zn at 2.33 to 2.38 Å, and one S atom has moved 1.0 Å away from it.", "That near the conduction-band bottom, and at so high a charge, (0/−2) may not lie in the gap at all, given the error of the correction for the cell's size. Not every starting structure settled in the search for a distortion that traps a hole at a charge of −2, so a lower state at a charge of −1 may have been missed.", "HSE06 often makes so wide a gap too narrow, by a few tenths of an eV or, in the widest, by over 2 eV, so levels may lie further from one edge or both than is given, and one just inside the true gap may be missed."]}, "run_times": {"this_property": ["Our DFT code, r²SCAN single point (8 atoms, 64 k-points): 6 s on 4 vCPUs (Intel Xeon Platinum 8488C).", "Our DFT code, HSE06 single point (8 atoms, 64 k-points): 29 s on 16 vCPUs (AMD EPYC).", "Our DFT code, r²SCAN single point with band energies (8 atoms, 121 k-points, bands at 4 k-points): 11 s on 4 vCPUs (Intel Xeon Platinum 8488C).", "Our DFT code, r²SCAN DFPT Γ-point phonons, permittivity and Born charges with their ground state (8 atoms, 100 k-points, further k-points of its own for the field's response): 3.2 min on 4 vCPUs (AMD EPYC 7R32).", "pydefect, finite-size charge corrections, 27 runs: 2 to 5 s each on 4 vCPUs, summing to 68 s.", "Its runs, timed or not, include those on the perfect crystal, and the semilocal search for the defect's structures."]}}